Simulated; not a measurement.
{"material": "Ni(111) on MgCO₃(10−14) (calcite structure)", "family": "metal films on oxides and halides", "design": {"metal": "Ni(111)", "substrate": "MgCO3(10-14)"}, "interface": "Ni(111) on MgCO₃(10−14) (calcite structure)", "metal_structure": "fcc", "model": "A clean film on a clean face, at 0 K. It is strained to a common cell with at least six of its atoms to a layer, and never to a smaller one or a multiple of that, even where the two lattices match, so it usually meets the face at many different sites. The work of adhesion is the work to part them, or twice the metal's surface energy if that is less. The contact angle follows from it by the Young–Dupré equation.", "method": "r²SCAN+rVV10 with PAW at 450 eV, in the DFT code. The learned potential PET-MAD searched for the face's reconstruction and the film's placing, and DFT relaxed the lowest that it found, with the ceramic's lower half held and the film's outer layers rigid. There is no dipole correction. Each material's crystal and surface energy, and an insulator's band edges, were calculated once beforehand, and aren't among this design's timed runs.", "check_against_measurements": {"summary": "The work of adhesion was compared with published wetting, mostly read at second hand (Harding 1970, Ogino 1973, Li 1992, Gladkikh 2015, and others). Nearly all is of liquid drops, whose works were divided by 0.78, the median ratio of the liquids' measured tensions to the calculated surface energies. On 46 pairs, changes were 0.73 J/m² off, against 0.84 for predicting none, but changes of substrate alone were no better than predicting none, and Fe, Co and Ni on silica came out about 1 J/m² too low. So the least change is supported only for a change of metal. A single contact angle, fitted to all pairs, does better, at 0.60. Pairs that reacted in the laboratory were left out, though some are allowed here, such as Ti on MgO. The angle was not scored, and the height and the barrier are unchecked. Three pairs that were found later, on Y₂O₃ and BaTiO₃, were missed by 0.4 to 0.6 J/m², and leave those figures nearly as they are. Only 16 of the listed crystals were compared, so the rest are unchecked, as are films of Sb, Bi and compounds.", "properties": {"work of adhesion": {"bar": "missed, with an error in a change of 0.73 J/m² where at most 0.45 was allowed, and 73% of signs right where 80% were needed", "least_change_taken_as_resolved": "0.8 J/m²"}}, "failed": {"a work of adhesion's change between two substrates": "an error in a change of 0.68 J/m², against a bar of 0.45 and 0.60 for predicting no change"}}, "warnings": ["The pair was screened for reactions by a potential with no spin, which can miss this metal's."], "work_of_adhesion_J_per_m2": 0.64, "work_to_part_J_per_m2": 0.64, "work_to_part_before_sides_relax_J_per_m2": 0.81, "work_to_part_by_PET_MAD_J_per_m2": 0.39, "given_back_as_sides_relax_J_per_m2": {"film": 0.07, "ceramic": 0.1}, "contact_angle_degrees": 138, "metal_surface_energy_J_per_m2": 2.47, "ceramic_surface_energy_mean_of_both_faces_J_per_m2": 0.78, "first_layer_above_highest_ceramic_atom_angstrom": 2.18, "first_layer_to_nearest_ceramic_atom": {"Ni–O": {"least_angstrom": 2.1, "mean_angstrom": 2.73, "film_atoms": 13, "film_atoms_near_the_least": 4, "near_means_within_angstrom": 0.35}, "Ni–Mg": {"least_angstrom": 2.98, "mean_angstrom": 3.35, "film_atoms": 13, "film_atoms_near_the_least": 7, "near_means_within_angstrom": 0.35}, "Ni–C": {"least_angstrom": 2.87, "mean_angstrom": 3.33, "film_atoms": 13, "film_atoms_near_the_least": 6, "near_means_within_angstrom": 0.35}}, "in_the_top_angstrom_of_a_cell_of_the_bare_face": "4 O, 2 C and 2 Mg", "area_angstrom2": 67.4, "film_principal_strains": [0.0468, -0.0486], "angle_as_laid_between_film_shortest_in_plane_bond_and_face_shortest_repeat_degrees": 12.7, "k_mesh": [3, 3, 1], "electron_barrier_with_HSE06_edges_eV": 2.79, "ceramic_HSE06_gap_on_its_mesh_eV": 7.18, "barrier_range_over_the_middle_atoms_eV": 0.1, "barrier_definition": "The bulk's HSE06 conduction edge, lined up on the electrostatic potential at the slab's middle atoms, less the slab's r²SCAN+rVV10 Fermi level. The range is the span of those atoms' line-ups. That span is between single sites of a thin, relaxed slab, and isn't the mean's error. In 173 test designs the innermost atoms alone moved the mean by at most about 0.25 eV.", "bulk_HSE06_and_r2SCAN_edges_seconds_on_16_CPUs": 46, "crystals": ["MgCO₃ is indexed in R-3c, with a = 4.626 Å, c = 14.847 Å, as DFT relaxed it. It started from the Crystallography Open Database's entry 9000971, which PET-MAD relaxed first."], "structure_relaxed_by_PET_MAD": {"cell_angstrom": [[-8.627, 0.0, 0.0], [-3.666, -7.809, 0.0], [0.0, 0.0, 28.761]], "elements": ["O", "O", "O", "O", "Mg", "Mg", "C", "C", "Mg", "Mg", "O", "O", "C", "C", "O", "O", "O", "O", "O", "O", "O", "O", "O", "O", "Mg", "Mg", "C", "C", "Mg", "Mg", "C", "C", "O", "O", "O", "O", "O", "O", "O", "O", "O", "O", "O", "O", "Mg", "Mg", "C", "C", "Mg", "Mg", "C", "C", "O", "O", "O", "O", "O", "O", "O", "O", "O", "O", "O", "O", "Mg", "Mg", "C", "C", "Mg", "Mg", "C", "C", "O", "O", "O", "O", "O", "O", "O", "O", "Ni", "Ni", "Ni", "Ni", "Ni", "Ni", "Ni", "Ni", "Ni", "Ni", "Ni", "Ni", "Ni", "Ni", "Ni", "Ni", "Ni", "Ni", "Ni", "Ni", "Ni", "Ni", "Ni", "Ni", "Ni", "Ni", "Ni", "Ni", "Ni", "Ni", "Ni", "Ni", "Ni", "Ni", "Ni", "Ni", "Ni", "Ni", "Ni", "Ni", "Ni", "Ni", "Ni", "Ni", "Ni", "Ni", "Ni", "Ni", "Ni", "Ni", "Ni", "Ni"], "positions_angstrom": [[-8.747, -7.448, 5.5], [-2.6, -3.544, 5.5], [-4.908, -6.702, 5.5], [-7.388, -2.798, 5.5], [-4.261, -2.746, 6.334], [-10.407, -6.651, 6.334], [-7.691, -7.577, 6.169], [-10.171, -3.673, 6.169], [-1.225, -0.736, 6.333], [-7.371, -4.64, 6.333], [-7.746, -0.684, 6.12], [-5.265, -4.589, 6.12], [-7.056, -1.788, 6.169], [-4.575, -5.692, 6.169], [-3.32, -0.862, 6.12], [-9.466, -4.767, 6.12], [-6.007, -1.824, 6.952], [-3.526, -5.728, 6.952], [-7.278, -6.612, 6.953], [-9.758, -2.708, 6.953], [-1.302, -0.053, 8.246], [-7.448, -3.957, 8.246], [-9.821, -7.012, 8.247], [-3.675, -3.108, 8.247], [-6.711, -6.986, 8.938], [-9.191, -3.082, 8.938], [-0.252, -0.156, 8.981], [-6.398, -4.06, 8.981], [-6.103, -1.153, 8.938], [-3.623, -5.058, 8.938], [-3.321, -2.114, 8.982], [-9.468, -6.018, 8.982], [-4.01, -1.031, 8.958], [-10.156, -4.935, 8.958], [-5.711, -5.144, 8.958], [-8.191, -1.239, 8.958], [-8.429, -6.115, 9.723], [-2.282, -2.211, 9.723], [-6.044, -3.079, 9.723], [-3.564, -6.983, 9.723], [-6.103, -7.366, 10.953], [-8.569, -3.463, 10.955], [-6.17, -0.444, 10.961], [-3.703, -4.339, 10.955], [-5.447, -3.463, 11.672], [-11.593, -7.368, 11.658], [-5.149, -0.542, 11.724], [-2.669, -4.438, 11.699], [-2.368, -1.508, 11.681], [-8.521, -5.428, 11.665], [-5.748, -6.393, 11.702], [-8.224, -2.496, 11.714], [-6.437, -5.309, 11.739], [-8.911, -1.41, 11.745], [-4.459, -1.627, 11.758], [-10.608, -5.523, 11.718], [-4.699, -6.499, 12.444], [-7.184, -2.609, 12.471], [-8.476, -7.364, 12.482], [-2.318, -3.45, 12.452], [-11.021, -7.749, 13.674], [-4.872, -3.829, 13.741], [-2.432, -0.804, 13.753], [-8.629, -4.785, 13.706], [-7.862, -7.723, 14.425], [-10.318, -3.822, 14.373], [-1.384, -0.88, 14.493], [-7.591, -4.828, 14.459], [-7.235, -1.892, 14.397], [-4.77, -5.785, 14.361], [-4.458, -2.864, 14.483], [-10.667, -6.789, 14.446], [-5.144, -1.776, 14.564], [-2.697, -5.683, 14.469], [-6.873, -5.895, 14.518], [-9.337, -1.978, 14.566], [-9.639, -6.943, 15.206], [-3.357, -2.981, 15.127], [-4.662, -7.662, 15.158], [-7.274, -3.8, 15.154], [-14.303, -5.785, 17.36], [-16.541, -6.405, 17.384], [-10.185, -6.994, 17.197], [-17.067, -8.81, 17.351], [-12.54, -7.616, 17.164], [-10.7, -9.392, 17.364], [-13.855, -3.4, 17.407], [-14.824, -8.184, 17.359], [-12.971, -10.016, 17.312], [-7.484, -3.97, 17.182], [-15.274, -10.605, 17.153], [-9.77, -4.573, 17.35], [-12.033, -5.205, 17.336], [-14.842, -4.506, 19.29], [-8.467, -5.094, 19.285], [-10.722, -5.727, 19.271], [-8.944, -7.51, 19.289], [-13.001, -6.334, 19.274], [-11.228, -8.079, 19.227], [-18.035, -9.906, 19.324], [-15.283, -6.922, 19.325], [-13.472, -8.721, 19.278], [-11.679, -10.529, 19.277], [-15.745, -9.349, 19.264], [-10.308, -3.294, 19.253], [-12.551, -3.935, 19.306], [-6.687, -3.212, 21.26], [-8.96, -3.812, 21.26], [-11.232, -4.413, 21.26], [-9.424, -6.215, 21.26], [-13.505, -5.014, 21.26], [-11.697, -6.816, 21.26], [-9.889, -8.618, 21.26], [-15.778, -5.614, 21.26], [-13.97, -7.416, 21.26], [-12.161, -9.218, 21.26], [-16.242, -8.017, 21.26], [-14.434, -9.819, 21.26], [-16.707, -10.42, 21.26], [-14.418, -6.015, 23.261], [-16.69, -6.615, 23.261], [-10.337, -7.216, 23.261], [-17.155, -9.018, 23.261], [-12.609, -7.817, 23.261], [-10.801, -9.619, 23.261], [-13.953, -3.612, 23.261], [-14.882, -8.417, 23.261], [-13.074, -10.22, 23.261], [-7.599, -4.213, 23.261], [-15.347, -10.82, 23.261], [-9.872, -4.813, 23.261], [-12.145, -5.414, 23.261]]}, "structure_relaxed_by_DFT": {"cell_angstrom": [[-8.627, 0.0, 0.0], [-3.666, -7.809, 0.0], [0.0, 0.0, 28.761]], "elements": ["O", "O", "O", "O", "Mg", "Mg", "C", "C", "Mg", "Mg", "O", "O", "C", "C", "O", "O", "O", "O", "O", "O", "O", "O", "O", "O", "Mg", "Mg", "C", "C", "Mg", "Mg", "C", "C", "O", "O", "O", "O", "O", "O", "O", "O", "O", "O", "O", "O", "Mg", "Mg", "C", "C", "Mg", "Mg", "C", "C", "O", "O", "O", "O", "O", "O", "O", "O", "O", "O", "O", "O", "Mg", "Mg", "C", "C", "Mg", "Mg", "C", "C", "O", "O", "O", "O", "O", "O", "O", "O", "Ni", "Ni", "Ni", "Ni", "Ni", "Ni", "Ni", "Ni", "Ni", "Ni", "Ni", "Ni", "Ni", "Ni", "Ni", "Ni", "Ni", "Ni", "Ni", "Ni", "Ni", "Ni", "Ni", "Ni", "Ni", "Ni", "Ni", "Ni", "Ni", "Ni", "Ni", "Ni", "Ni", "Ni", "Ni", "Ni", "Ni", "Ni", "Ni", "Ni", "Ni", "Ni", "Ni", "Ni", "Ni", "Ni", "Ni", "Ni", "Ni", "Ni", "Ni", "Ni"], "positions_angstrom": [[-8.747, -7.448, 5.5], [-2.6, -3.544, 5.5], [-4.908, -6.702, 5.5], [-7.388, -2.798, 5.5], [-4.261, -2.746, 6.334], [-10.407, -6.651, 6.334], [-7.691, -7.577, 6.169], [-10.171, -3.673, 6.169], [-1.225, -0.736, 6.333], [-7.371, -4.64, 6.333], [-7.746, -0.684, 6.12], [-5.265, -4.589, 6.12], [-7.056, -1.788, 6.169], [-4.575, -5.692, 6.169], [-3.32, -0.862, 6.12], [-9.466, -4.767, 6.12], [-6.007, -1.824, 6.952], [-3.526, -5.728, 6.952], [-7.278, -6.612, 6.953], [-9.758, -2.708, 6.953], [-1.302, -0.053, 8.246], [-7.448, -3.957, 8.246], [-9.821, -7.012, 8.247], [-3.675, -3.108, 8.247], [-6.711, -6.986, 8.938], [-9.191, -3.082, 8.938], [-0.252, -0.156, 8.981], [-6.398, -4.06, 8.981], [-6.103, -1.153, 8.938], [-3.623, -5.058, 8.938], [-3.321, -2.114, 8.982], [-9.468, -6.018, 8.982], [-4.01, -1.031, 8.958], [-10.156, -4.935, 8.958], [-5.711, -5.144, 8.958], [-8.191, -1.239, 8.958], [-8.429, -6.115, 9.723], [-2.282, -2.211, 9.723], [-6.044, -3.079, 9.723], [-3.564, -6.983, 9.723], [-6.097, -7.366, 10.926], [-8.567, -3.461, 10.926], [-6.176, -0.437, 10.928], [-3.703, -4.334, 10.924], [-5.445, -3.464, 11.69], [-11.594, -7.368, 11.679], [-5.149, -0.538, 11.69], [-2.666, -4.438, 11.674], [-2.372, -1.501, 11.7], [-8.522, -5.416, 11.681], [-5.748, -6.386, 11.678], [-8.225, -2.487, 11.688], [-6.439, -5.302, 11.686], [-8.916, -1.404, 11.697], [-4.459, -1.624, 11.703], [-10.605, -5.524, 11.673], [-4.711, -6.486, 12.428], [-7.192, -2.594, 12.446], [-8.471, -7.367, 12.446], [-2.315, -3.458, 12.428], [-11.03, -7.759, 13.631], [-4.873, -3.831, 13.673], [-2.444, -0.803, 13.686], [-8.626, -4.752, 13.648], [-7.857, -7.726, 14.418], [-10.318, -3.839, 14.386], [-1.396, -0.878, 14.434], [-7.585, -4.809, 14.405], [-7.248, -1.876, 14.414], [-4.78, -5.766, 14.385], [-4.46, -2.858, 14.414], [-10.656, -6.779, 14.379], [-5.148, -1.771, 14.475], [-2.7, -5.68, 14.388], [-6.877, -5.882, 14.44], [-9.348, -1.976, 14.493], [-9.62, -6.914, 15.113], [-3.376, -2.986, 15.073], [-4.697, -7.668, 15.115], [-7.273, -3.795, 15.119], [-14.347, -5.807, 17.353], [-16.59, -6.433, 17.376], [-10.234, -7.024, 17.202], [-17.101, -8.837, 17.334], [-12.561, -7.643, 17.161], [-10.738, -9.405, 17.371], [-13.899, -3.42, 17.387], [-14.851, -8.198, 17.35], [-13.005, -10.048, 17.298], [-7.529, -4.014, 17.194], [-15.307, -10.62, 17.161], [-9.818, -4.597, 17.351], [-12.077, -5.228, 17.316], [-14.844, -4.499, 19.298], [-8.48, -5.097, 19.283], [-10.741, -5.713, 19.278], [-8.949, -7.506, 19.296], [-13.006, -6.324, 19.262], [-11.233, -8.078, 19.237], [-18.036, -9.907, 19.322], [-15.292, -6.904, 19.326], [-13.483, -8.714, 19.281], [-11.674, -10.518, 19.275], [-15.754, -9.324, 19.264], [-10.299, -3.289, 19.254], [-12.555, -3.913, 19.287], [-6.68, -3.187, 21.276], [-8.952, -3.788, 21.276], [-11.225, -4.388, 21.276], [-9.417, -6.19, 21.276], [-13.498, -4.989, 21.276], [-11.69, -6.791, 21.276], [-9.881, -8.593, 21.276], [-15.771, -5.59, 21.276], [-13.962, -7.392, 21.276], [-12.154, -9.194, 21.276], [-16.235, -7.992, 21.276], [-14.427, -9.794, 21.276], [-16.7, -10.395, 21.276], [-14.41, -5.99, 23.277], [-16.683, -6.591, 23.277], [-10.329, -7.192, 23.277], [-17.148, -8.994, 23.277], [-12.602, -7.792, 23.277], [-10.794, -9.594, 23.277], [-13.946, -3.587, 23.277], [-14.875, -8.393, 23.277], [-13.066, -10.195, 23.277], [-7.592, -4.188, 23.277], [-15.339, -10.796, 23.277], [-9.865, -4.789, 23.277], [-12.138, -5.389, 23.277]]}, "run_times": ["search of a film's placings with PET-MAD (132 atoms): 128 s on 16 vCPUs (AMD EPYC).", "r²SCAN+rVV10 relaxation of a slab (132 atoms): 1,109 s on 60 vCPUs (Intel Xeon).", "r²SCAN+rVV10 relaxation of a slab, 4 runs (52 to 80 atoms): 41 to 157 s each on 16 vCPUs (AMD EPYC, Intel Xeon).", "r²SCAN+rVV10 levels of a slab (132 atoms): 150 s on 60 vCPUs (Intel Xeon)."]}